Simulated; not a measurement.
{"formula": "K4Y3NpS8", "space_group": "R-3m", "property": "relaxed structure and formation energy", "method": {"name": "r²SCAN+rVV10", "program": "dft", "known_error": "On compounds of Pa to Cm in our tests, with or without rVV10, it missed over 50 measured formation enthalpies by 0.07 to 0.08 eV per atom and 147 volumes by 2.2% on average."}, "notes": ["A learned potential took the relaxation's first steps, and DFT finished it. No distortion of lower symmetry was looked for, except any that an order of spins or orbitals brings, so the crystal may be unstable against one.", "The values with spin–orbit coupling rest on a further run, with no atom moved and the spins started along c. All the others leave it out. With Pa to Cm we haven't tested the coupling's effect on the formation energy against measurement, and it can differ much between functionals and between programs.", "The hull is built from a list of measured and predicted phases of these elements, in the same method. Most of those were relaxed by a learned potential and then loosely by DFT, which in a few left the potential's cell as it was.", "In our tests the cohesive energies of 22 transition metals missed by 0.4 eV per atom on average, and a compound carries its elements' errors in proportion.", "In our tests the cohesive energies of Th to Cm missed by up to 1 eV per atom.", "A label such as K1 counts that element's sites, in the structure's order.", "The formation energy is relative to bcc K, hcp Y (ferromagnetic in r²SCAN+rVV10, unlike the real metal; the moments lower that metal by about 40 meV per Y atom), α-Np and orthorhombic S₈.", "Our list of phases has no other structure of this formula, so none was compared.", "A partly filled 5f shell has several states in r²SCAN, and a calculation can end in one that is up to 0.1 eV per atom above the lowest, with another gap and another ranking of the magnetic orders.", "The moments on neptunium are the spins alone, without the orbital moment, which opposes the spin and is usually as large or larger. The real moments on neptunium, and their order, may be quite different, or they may vanish.", "Neptunium has no stable isotope, so this crystal is radioactive.", "With spin–orbit coupling a gap in r²SCAN+rVV10 is usually too narrow, so it needn't be nearer the real one than the gap without.", "r²SCAN+rVV10 can choose the wrong magnetic order, or give one to a crystal that really has none."], "caution": "Some of these results are doubtful; see the notes after them.", "structure": {"cell": {"a": 8.116, "c": 21.784}, "sites": [["K", "3a", 0, 0, 0], ["K", "9e", 0.5, 0, 0], ["Y", "9d", 0.5, 0, 0.5], ["Np", "3b", 0, 0, 0.5], ["S", "6c", 0, 0, 0.2347], ["S", "18h", 0.1638, 0.8362, 0.0982]], "relaxed_in": "r²SCAN+rVV10", "before_relaxation": {"source": "a calculated one from the Alexandria database", "space_group": "R-3m", "cell": {"a": 8.15, "c": 22.103}, "sites": [["K", "3a", 0, 0, 0], ["K", "9e", 0.5, 0, 0], ["Y", "9d", 0.5, 0, 0.5], ["Np", "3b", 0, 0, 0.5], ["S", "6c", 0, 0, 0.2342], ["S", "18h", 0.1654, 0.8346, 0.0993]]}}, "values": {"formation_energy_eV_per_atom": -2.137, "energy_above_hull_meV_per_atom": 2, "cohesive_energy_eV_per_atom": 5.03, "band_gap_eV": 0.93, "density_g_per_cm3": 3.67, "volume_Å3_per_atom": 25.89, "magnetic_order": "ferromagnetic", "kind_of_order_is_decided_in_this_method": false, "net_moment_μB_per_formula_unit": 4.0, "formation_energy_with_spin_orbit_eV_per_atom": -2.125, "band_gap_with_spin_orbit_eV": 0.7, "dimensions_of_bonding": 3, "is_polar": false, "nearest_neighbours_Å": {"Y–S": 2.76, "Np–S": 2.81, "K–S": 3.14}, "neighbours": {"K1": "6 S at 3.14 Å [KS₆ octahedron, angles 79 to 101°]", "K2": "6 S (2 at 3.18 and 4 at 3.19 Å) [KS₆ octahedron, angles 79 to 101°]", "Y": "6 S (4 at 2.76 and 2 at 2.77 Å) [YS₆ octahedron, angles 86 to 94°]", "Np": "6 S at 2.81 Å [NpS₆ octahedron, angles 86 to 94°]", "S1": "3 Y at 2.77 Å and 3 K at 3.18 Å", "S2": "2 Y at 2.76 Å, 1 Np at 2.81 Å and 3 K (1 at 3.14 and 2 at 3.19 Å)"}, "lowest_mixture_of_other_formulas": [{"formula": "KYS2", "space_group": "R-3m", "share_of_atoms": 0.75, "formation_energy_eV_per_atom": -2.206, "structure_is_from": "the Materials Project"}, {"formula": "KNpS2", "space_group": "R-3m", "share_of_atoms": 0.25, "formation_energy_eV_per_atom": -1.941, "structure_is_from": "Alexandria"}], "energy_above_that_mixture_meV_per_atom": 2}, "notes_on_the_results": {"notes": ["Through its 6 S, Y shares edges with 4 Y and 2 Np. Through its 6 S, Np shares edges with 6 Y. That count leaves out K.", "The magnetic order is undecided, since the lowest states are too close to rank with confidence.", "The gap depends on the order: in r²SCAN+rVV10 and on the same k-points, another state, with opposed spins and no net moment, has a gap that is 0.09 eV wider.", "Whether the band gap is direct is left open, since the calculated cell is nearly 4 copies of a smaller one, whose bands it folds together. r²SCAN puts the filled 5f levels of neptunium too high and the empty ones too low, so the real gap may be much wider than r²SCAN's.", "A run with spin–orbit coupling can settle in several states, so it was started both afresh and from the saved density of a run without the coupling. The start from the density gives the values with the coupling, since it ended 62 meV per Np atom below the fresh start, which had a gap of 0.70 eV. These starts can't rule out a still lower state. Each run that read the density was on the DFT code, and its time includes a repeat of the run that saved it."]}, "run_times": {"relaxation_and_ground_state": ["The learned potential PET-OMat, first guess at the structure, which DFT may not use (16 atoms): 11 s on 4 vCPUs (Intel Xeon).", "r²SCAN+rVV10 single point (16 atoms, 3×3×3 k-mesh, spin-polarised): 2.0 min on 4 vCPUs (Intel Xeon).", "r²SCAN+rVV10 single point, 9 runs (spin-polarised): from 36 s (16 atoms, 4×4×4 k-mesh, light settings) to 5.4 min (64 atoms, 16 k-points, light settings) on 16 vCPUs (Intel Xeon), summing to 18 min.", "r²SCAN+rVV10 single point (64 atoms, 64 k-points, spin-polarised): 14 min on 32 vCPUs (Intel Xeon).", "r²SCAN+rVV10 relaxation, 2 runs (spin-polarised): 2.0 min (16 atoms, 4×4×4 k-mesh, 6 steps) and 9.6 min (64 atoms, 6 k-points, 4 steps) on 16 vCPUs (Intel Xeon).", "r²SCAN+rVV10 single point with band energies, 3 runs (16 atoms, spin-polarised): from 67 s (3×3×3 k-mesh, bands at 9 k-points) to 2.7 min (256 k-points, bands at 50 k-points) on 16 vCPUs (Intel Xeon), summing to 5.3 min.", "r²SCAN+rVV10+SOC single point with band energies, 2 runs (16 atoms, 3×3×3 k-mesh): 79 s (bands at 9 k-points) and 4.6 min (with a search for the band edges over many further k-points) on 16 vCPUs (Intel Xeon).", "r²SCAN+rVV10+SOC single point with band energies, 2 runs (16 atoms, 3×3×3 k-mesh): 7.9 min (bands at 9 k-points) and 14 min (with a search for the band edges over many further k-points) on 4 vCPUs (Intel Xeon).", "Together these used 20 vCPU-hours."]}}